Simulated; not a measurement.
{"formula": "Na4ScPu3S8", "space_group": "R-3m", "property": "electric field gradients and quadrupole couplings", "method": {"name": "r²SCAN", "program": "dft", "known_error": "In our tests on 74 crystals, none a known magnet or with a U, 83 quadrupole couplings lay typically 10% from the measured ones, but small ones can be far off, and in four salts with nearly degenerate d orbitals Fe's Mössbauer splittings were mostly 1.6 to 3 times too large."}, "notes": ["The gradients are for atoms at rest. Vzz is the tensor's principal value of largest size. A coupling is the size of eQVzz/h, for the isotope's tabulated quadrupole moment Q (Stone, IAEA, INDC(NDS)-0833, 2021). A site's number counts its element's sites in the structure's order.", "Spin–orbit coupling is left out, which can move the gradients at and beside Pu. In our tests it moved some heavy elements' by next to nothing, and Bi's in Bi₂Se₃ by over half.", "The gradients are those of the magnetic state, whose order, uneven filling of the orbitals or slight distortion can give a site a gradient or an asymmetry that the structure's symmetry forbids. Where it makes a site's atoms differ, the largest is given. An NQR line leaves out the hyperfine field of that order, which would split it.", "The remaining notes are on the crystal's structure and ground state.", "A partly filled 5f shell has several states in r²SCAN, and a calculation can end in one that is up to 0.1 eV per atom above the lowest, with another gap and another ranking of the magnetic orders.", "r²SCAN puts the filled 5f levels of plutonium too high and the empty ones too low, so the real gap may be much wider than r²SCAN's.", "With spin–orbit coupling a gap in r²SCAN is usually too narrow, so it needn't be nearer the real one than the gap without.", "r²SCAN can choose the wrong magnetic order, or give one to a crystal that really has none."], "caution": "Some of these results are doubtful; see the notes after them.", "values": {"sites": {"Na1": {"Vzz_1e21_V_per_m2": -0.036, "asymmetry": 0.0, "Vzz_axis": "along c", "isotope": "23Na", "quadrupole_coupling_size_MHz": 0.092, "highest_NQR_line_MHz": 0.046}, "Na2": {"Vzz_1e21_V_per_m2": -0.18, "asymmetry": 0.96, "Vzz_axis": "at 46° to its shortest bond (to S)", "isotope": "23Na", "quadrupole_coupling_size_MHz": 0.452, "highest_NQR_line_MHz": 0.258}, "Sc": {"Vzz_1e21_V_per_m2": 0.21, "asymmetry": 0.0, "isotope": "45Sc", "quadrupole_coupling_size_MHz": 1.11, "highest_NQR_line_MHz": 0.238}, "Pu": {"Vzz_1e21_V_per_m2": null}, "S1": {"Vzz_1e21_V_per_m2": 0.54, "asymmetry": 0.0, "isotope": "33S", "quadrupole_coupling_size_MHz": 0.907, "highest_NQR_line_MHz": 0.453}, "S2": {"Vzz_1e21_V_per_m2": 2.16, "asymmetry": 0.14, "isotope": "33S", "quadrupole_coupling_size_MHz": 3.63, "highest_NQR_line_MHz": 1.82}}}, "structure": {"cell": {"a": 8.014, "c": 19.763}, "sites": [["Na", "3a", 0, 0, 0], ["Na", "9e", 0.5, 0, 0], ["Sc", "3b", 0, 0, 0.5], ["Pu", "9d", 0.5, 0, 0.5], ["S", "6c", 0, 0, 0.245], ["S", "18h", 0.1587, 0.8413, 0.5748]], "relaxed_in": "r²SCAN", "starting_structure": "a calculated one from the Alexandria database"}, "ground_state": {"method": "r²SCAN", "program": "dft", "energy_above_hull_meV_per_atom": 9, "magnetic_order": "ferromagnetic", "kind_of_order_is_decided_in_this_method": false}, "notes_on_the_results": {"notes": ["In 10²¹ V/m², Vzz comes out as −9.94 (asymmetry 0.42) at Pu. That isn't given as a value, since the f shell may be partly filled, and this calculation can't be relied on for which of its orbitals are filled.", "Where the asymmetry is near 1, Vzz's sign and axis say little.", "The remaining notes are on the crystal's structure and ground state.", "The ground state's moments on plutonium are the spins alone, without the orbital moments that spin–orbit coupling brings. The real moments on plutonium, and their order, may be quite different, or they may vanish.", "The magnetic order is undecided, since the lowest states are too close to rank with confidence."]}, "run_times": {"this_property": ["r²SCAN single point with electric field gradients (16 atoms, 128 k-points, spin-polarised): 40 s on 16 vCPUs (Intel Xeon)."]}}